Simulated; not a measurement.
{"formula": "Ba2Sc2O5", "space_group": "Pnma", "property": "refractive index and optical absorption", "method": {"name": "r²SCAN by independent particles, moved to HSE06's gap, without excitons, local fields, phonons or spin–orbit coupling", "program": "dft", "known_error": "In our tests on 54 crystals with direct gaps over 1.2 eV, it missed the refractive index measured below the gap by 3% on average, while Abbe numbers were about a quarter too high, and absorption near the edge was often only half the measured."}, "notes": ["The remaining notes are on the crystal's structure and ground state.", "The gap in r²SCAN is typically 20 to 30% too narrow, by our tests."], "caution": "The crystal's structure or ground state is in some doubt; see the notes after the results.", "values": {"refractive_index_at_long_wavelengths": 1.94, "electronic_permittivity": 3.77, "refractive_index_at_589_nm": 1.98, "refractive_index_at_589_nm_by_polarisation": {"along a": 1.97, "along b": 2.0, "along c": 1.97}, "birefringence_at_long_wavelengths": 0.021, "birefringence_at_589_nm": 0.023, "abbe_number": 34, "onset_of_direct_absorption_at_1_per_μm_eV": 4.66, "onset_above_band_gap_eV": 0.5, "onset_of_direct_absorption_at_10_per_μm_eV": 5.45, "direct_absorption_at_589_nm_per_μm": 0, "efficiency_of_an_ideal_solar_cell_0.5_μm_thick_by_direct_absorption_percent": 0.0}, "structure": {"cell": {"a": 5.934, "b": 16.324, "c": 6.063}, "sites": [["Ba", "8d", 0.0025, 0.109, 0.4863], ["Sc", "4a", 0, 0, 0], ["Sc", "4c", 0.0307, 0.25, 0.9324], ["O", "4c", 0.3506, 0.25, 0.8426], ["O", "8d", 0.0094, 0.6372, 0.9509], ["O", "8d", 0.2481, 0.0076, 0.7478]], "relaxed_in": "r²SCAN", "starting_structure": "a calculated one from the Alexandria database"}, "ground_state": {"method": "r²SCAN", "program": "dft", "energy_above_hull_meV_per_atom": 33, "magnetic_order": "none"}, "notes_on_the_results": {"notes": ["Every transition is moved up by 0.99 eV, which makes the least direct gap 4.16 eV, as in HSE06. That is also its band gap.", "The transition across r²SCAN's least direct gap, at Γ, is weak: its Kane energy 2|p|²/m is 0.16 eV, as a mean over polarisations (0.48 along a, 0.00 along b and 0.00 along c). That is summed over the 2 transitions within about 0.03 eV of the lowest. The first transition at that point whose mean Kane energy is 1 eV or more lies 1.08 eV higher.", "Direct absorption that is under 1 per μm, but can still matter in a thick piece, begins at the least direct gap of 4.16 eV.", "Some polarisation reaches 1 per μm at 4.39 eV, and at 4.70 eV all of them do, a spread of 0.31 eV. By axis, it is first reached at 4.67 eV along a, 4.70 eV along b and 4.39 eV along c.", "Up to 11 eV, the mean ε₂, smoothed, has peaks of 4.7 at 7.1 eV and 5.5 at 9.7 eV.", "The onsets share the error of HSE06's gap. In our tests on crystals other than halides to which it gave 4 to 6 eV, HSE06 missed 14 measured band gaps by 0.4 eV on average, nearly always too narrow, and 28 edges of absorption by as much, either way.", "The remaining notes are on the crystal's structure and ground state.", "Another structure of this formula, one from the Materials Project in space group Pbam, lies 15 meV per atom below the crystal."]}, "run_times": {"this_property": ["HSE06 single point with band energies (36 atoms, 12 k-points, bands at 7 k-points): 61 s on 16 vCPUs (AMD EPYC).", "r²SCAN single point with independent-particle optics (36 atoms, 32 k-points, 200 empty bands): 9.8 min on 16 vCPUs (AMD EPYC).", "r²SCAN single point with independent-particle optics (36 atoms, 32 k-points, 1 k-point for the optics, 140 empty bands): 76 s on 4 vCPUs (AMD EPYC).", "Together these used 3.0 vCPU-hours."]}}